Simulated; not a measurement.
{"formula": "FeAs4", "space_group": "C2/m", "property": "Seebeck coefficient against doping and temperature", "of": {"carriers": "electrons"}, "method": {"name": "Boltzmann equation at a constant relaxation time, on r²SCAN's bands with spin–orbit coupling", "program": "The DFT code and BoltzTraP2 26.3.1", "known_error": "In our tests on 18 doped crystals with gaps under 1 eV in r²SCAN, it missed 76 measured coefficients by 24 μV/K in the median, and nine in ten by under 100."}, "notes": ["BoltzTraP2 interpolated the bands from 561 k-points that symmetry leaves distinct, and misses further points near the edges by about 1 meV.", "Each mass is that of one parabolic band with as many electrons and the same conductivity or Seebeck coefficient. Those are of the electrons alone, and count the undoped crystal's own among them.", "The values without an axis are for grains of all orientations side by side. In so low a symmetry the axes are the conductivity's principal ones, which are found anew at each doping and temperature.", "While one sign of carrier conducts, the coefficient depends on how the relaxation time changes with energy, and not on its length. The second set of values has scattering in proportion to the density of states, which in doped crystals missed measurements by more, nearly always falling short, and sometimes had the wrong sign.", "Doping only moves the Fermi level in the static crystal's bands, which is crude at 10²¹ per cm³. Phonon drag and polarons are left out, and whether the crystal can be so doped or so heated isn't calculated.", "The remaining notes are on the crystal's structure and ground state.", "r²SCAN puts the magnetic metals Cr, Fe and Co too low in energy beside many of their compounds, so one that has been made can seem unstable, most of all where that element is among its competing phases."], "caution": "Some of these results are doubtful; see the notes after them.", "values": {"net_doping_per_cm3": [1e+18, 1e+19, 1e+20, 1e+21], "seebeck_coefficient_microvolt_per_K": {"300 K": [-332, -193, -106, -82], "600 K": [68, -186, -232, -141], "900 K": [32, -21, -264, -182]}, "seebeck_coefficient_with_scattering_by_density_of_states_microvolt_per_K": {"300 K": [-285, -124, -3, -23], "600 K": [45, -104, -60, -28], "900 K": [90, 66, -64, -47]}, "seebeck_coefficient_by_axis_microvolt_per_K": {"best conducting": {"300 K": [-370, -202, -114, -80], "600 K": [228, -13, -242, -136], "900 K": [175, 143, -311, -172]}, "second": {"300 K": [-280, -180, -84, -86], "600 K": [-204, -326, -206, -155], "900 K": [-220, -264, -178, -201]}, "third": {"300 K": [-367, -203, -123, -81], "600 K": [-177, -300, -249, -138], "900 K": [-112, -152, -294, -182]}}, "conductivity_over_relaxation_time_1e18_per_ohm_m_s": {"300 K": [0.076, 0.67, 5.1, 39], "600 K": [0.64, 0.76, 4.6, 38], "900 K": [2.6, 2.6, 4.6, 36]}, "conductivity_over_relaxation_time_by_axis_1e18_per_ohm_m_s": {"best conducting": {"300 K": [0.1, 0.94, 7.8, 66], "600 K": [1.2, 0.99, 7.2, 62], "900 K": [4.8, 4.3, 6.8, 57]}, "second": {"300 K": [0.095, 0.78, 4.9, 28], "600 K": [0.52, 0.95, 4.1, 30], "900 K": [2.1, 2.3, 4.6, 31]}, "third": {"300 K": [0.032, 0.3, 2.5, 23], "600 K": [0.21, 0.34, 2.5, 21], "900 K": [1.0, 1.1, 2.5, 20]}}, "undoped_seebeck_coefficient_microvolt_per_K": {"300 K": 162, "600 K": 103, "900 K": 38}, "undoped_seebeck_coefficient_with_scattering_by_density_of_states_microvolt_per_K": {"300 K": -53, "600 K": 70, "900 K": 93}, "undoped_seebeck_coefficient_by_axis_microvolt_per_K": {"best conducting": {"300 K": 336, "600 K": 247, "900 K": 178}, "second": {"300 K": -167, "600 K": -166, "900 K": -214}, "third": {"300 K": -230, "600 K": -156, "900 K": -107}}, "undoped_conductivity_over_relaxation_time_1e18_per_ohm_m_s": {"300 K": 0.03, "600 K": 0.66, "900 K": 2.7}, "undoped_conductivity_over_relaxation_time_by_axis_1e18_per_ohm_m_s": {"best conducting": {"300 K": 0.06, "600 K": 1.3, "900 K": 4.8}, "second": {"300 K": 0.023, "600 K": 0.5, "900 K": 2.1}, "third": {"300 K": 0.0073, "600 K": 0.2, "900 K": 1.0}}, "undoped_carriers_of_each_sign_per_cm3": {"300 K": 1.6e+17, "600 K": 4.4e+18, "900 K": 2.4e+19}, "fermi_level_above_the_conduction_band_bottom_eV": {"300 K": [-0.05, 0.02, 0.14, 0.3], "600 K": [-0.09, -0.04, 0.09, 0.27], "900 K": [-0.1, -0.09, 0.02, 0.24]}, "conductivity_mass_in_electron_masses": {"300 K": [0.4, 0.42, 0.56, 0.72], "600 K": [0.53, 0.54, 0.62, 0.75], "900 K": [0.67, 0.67, 0.69, 0.78]}, "seebeck_mass_in_electron_masses": {"300 K": [0.4, 0.42, 0.83, 2.9], "600 K": [0.88, 0.92, 1.4, 2.8], "900 K": [1.8, 1.8, 2.0, 2.8]}, "highest_power_factor_over_relaxation_time_1e10_W_per_m_K2_s": {"300 K": 26, "600 K": 75, "900 K": 120}, "doping_at_that_power_factor_per_cm3": {"300 K": 1e+21, "600 K": 1e+21, "900 K": 1e+21}, "seebeck_coefficient_at_that_power_factor_microvolt_per_K": {"300 K": -82, "600 K": -141, "900 K": -182}, "with_a_coefficient_of_at_least_100_microvolt_per_K": {"highest_power_factor_over_relaxation_time_1e10_W_per_m_K2_s": {"300 K": 22}, "doping_at_that_power_factor_per_cm3": {"300 K": 5e+20}, "seebeck_coefficient_at_that_power_factor_microvolt_per_K": {"300 K": -100}}, "gap_of_these_bands_eV": 0.22}, "structure": {"cell": {"a": 10.292, "b": 3.753, "c": 4.955, "beta": 108.92}, "sites": [["Fe", "2a", 0, 0, 0], ["As", "4i", 0.2209, 0, 0.323], ["As", "4i", 0.4419, 0, 0.2364]], "relaxed_in": "r²SCAN", "starting_structure": "a calculated one, made by putting other elements into a structure from the Materials Project or the Crystallography Open Database and relaxing it with the learned potential PET-OMat"}, "ground_state": {"method": "r²SCAN", "program": "dft", "energy_above_hull_meV_per_atom": 12, "magnetic_order": "none"}, "notes_on_the_results": {"notes": ["The undoped crystal's own electrons and holes change the coefficient by 10 μV/K or more up to 10¹⁸ per cm³ at 300 K, up to 10¹⁹ at 600 K and up to 10²⁰ at 900 K, and the second set's often at heavier doping and lower temperature too. Those values, of which some even have their sign reversed, hang on the gap, and on giving electrons and holes the same relaxation time. r²SCAN usually makes a gap too narrow. HSE06 gives these bands a gap of 0.66 eV.", "The bands have a gap of 0.22 eV, against a gap of 0.22 eV without spin–orbit coupling.", "Within 0.3 eV of their bottom, the conduction bands have minima at the zone-boundary point k = (0, 0, 0.5) (one valley), at a point near k = (0.43, 0.37, 0.21) (4 valleys, 0.19 eV higher) and at Γ (one valley, 0.29 eV higher). Here k is in the reciprocal axes of the conventional cell. Valleys with a barrier of under 15 meV between them count as one.", "The undoped values hang on the gap, and the coefficient above all on the assumption that electrons and holes have the same relaxation time. At 300 K the two sets disagree even in its sign, so the bands alone don't settle it.", "The highest power factor is sought among the dopings of 10¹⁷ to 10²¹ per cm³ that give the coefficient the carriers' own sign, and leave the Fermi level within 0.5 eV of the gap. At 300, 600 and 900 K it is still rising at one of those limits. At 300 K its coefficient is under 100 μV/K in size, so the carriers' own conduction of heat would leave a poor thermoelectric.", "The remaining notes are on the crystal's structure and ground state.", "In r²SCAN, a gap as narrow as this crystal's is often half the real one, or less."]}, "run_times": {"this_property": ["r²SCAN+SOC single point with band energies, 3 runs (5 atoms, 243 k-points): from 11 s (bands at 119 k-points) to 19 s (bands at 303 k-points) on 16 vCPUs (AMD EPYC), summing to 43 s.", "BoltzTraP2, band interpolation and Boltzmann transport (5 atoms, 6 bands, 561 irreducible k-points): 9 s on 4 vCPUs (Intel Xeon).", "BoltzTraP2, band interpolation and search for valleys (5 atoms, 6 bands, 561 irreducible k-points): 6 s on 4 vCPUs (Intel Xeon).", "Together these used 12 vCPU-minutes."]}}